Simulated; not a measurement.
{"formula": "Sr6CaMg5", "space_group": "Cmmm", "property": "a calculation that gave no result", "of": {"calculation": "a core-hole calculation", "settings": {"element": "Ca", "functional": "hse06"}}, "method": {"name": "a core-hole calculation in HSE06, for the crystal as relaxed in r²SCAN", "program": "dft"}, "structure": {"cell": {"a": 6.004, "b": 18, "c": 8.631}, "sites": [["Sr", "4k", 0, 0, 0.2675], ["Sr", "8n", 0, 0.3271, 0.2566], ["Ca", "2b", 0.5, 0, 0], ["Mg", "2c", 0.5, 0, 0.5], ["Mg", "4i", 0, 0.1568, 0], ["Mg", "4j", 0, 0.1657, 0.5]], "relaxed_in": "r²SCAN", "starting_structure": "a calculated one from the Alexandria database"}, "ground_state": {"method": "r²SCAN", "program": "dft", "energy_above_hull_meV_per_atom": 57, "magnetic_order": "none"}, "notes_on_the_results": {"notes": ["The DFT code gave no binding energy, since with the hole the supercell's moments or occupations changed by more than it allows for a hole."]}, "run_times": {"this_calculation": ["HSE06 single point (12 atoms, 72 k-points): 81 s on 16 vCPUs (Intel Xeon).", "HSE06 ΔSCF core-level binding energy from a ground state and a spin-polarised core-hole run, with its final state rejected (48 atoms, 18 k-points): 2.8 h on 32 vCPUs (Intel Xeon).", "Together these used 90 vCPU-hours."]}}